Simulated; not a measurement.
{"material": "amorphous Si₀.₆Ti₀.₄O₂ on 4H-SiC", "family": "amorphous insulators on GaN and silicon carbide", "design": {"channel": "4H-SiC", "host": "Si", "guest": "Ti", "share": 0.4, "nitrogen": 0}, "what": "one periodic stack of amorphous Si₀.₆Ti₀.₄O₂ and 4H-SiC(0001), with two interfaces", "formula": "Ti14C120H24O82Si141", "method": "Quenched from the melt with the learned potential PET-MAD, and partly relaxed in r²SCAN with the channel's inner planes held. The barriers use this stack's line-up, HSE06 edges for the channel, and dielectric-dependent PBE0 edges for the vibrating glass. The channel is two mirrored halves, whose backs are capped with hydrogen and face each other across a gap.", "check_against_measurements": {"summary": "Barriers for holes were compared with 18 photoemission values from three groups, mostly of simple oxides on GaN. A change of insulator within one group's values was 0.63 eV off, against 1.03 eV for predicting no change, but among the metal oxides alone it was hardly better than predicting no change. Barriers for electrons failed the same check (1.6 eV off, no better than no change), and oxynitrides, the interface's own dipole and the other properties are unchecked.", "properties": {"barrier for holes": {"bar": "missed, with an error in a change of 0.63 eV, where 0.5 was allowed and predicting no change gives 1.03", "least_change_taken_as_resolved": "0.65 eV"}}, "failed": {"barrier for electrons": "an error in a change of 1.63 eV, against a bar of 0.50 and 1.60 for predicting no change"}}, "known_limit": "Against 12 measured cases on GaN and SiC, ten of this method's conduction edges were within about 0.8 eV, as often high as low. MgO's was about 3 eV too low, and that of an oxide of Al and Ti 1.5 eV too high. So a change in the barrier for electrons between insulators was no better than predicting none.", "caveats": ["By our own rule, a cell is partly crystallised if its cations' strongest Bragg peak is over half a perfect crystal's. Glassy ones have 0.15 to 0.4 of it, and some lie between.", "The hybrid's gaps of these glasses can miss those of real films by about 2 eV either way. Silica's is 9.9 eV against a measured 8.9 (Afanas'ev and Stesmans, 2000), and MgO's barriers on GaN are 2.3 eV for holes and 0.1 for electrons, against a measured 1.2 and 2.8 (Supardan and colleagues, 2019)."], "against_photoemission": "This very pair wasn't compared. In the check's SiO₂ on 4H-SiC, the insulator's conduction edge over the channel's valence edge is 0.13 eV above one group's measured value, and the barrier for holes is 0.88 eV above one group's measured value. This design may miss by another amount.", "quench_ps": 13.8, "partly_crystallised": false, "strongest_bragg_peak_of_the_cations": 0.255, "barriers_ev": {"electrons": 1.323, "holes": 2.605}, "r2scan_gap_at_one_k_point_ev": 1.471, "largest_force_left_ev_angstrom": 0.213, "structure_from_learned_potential": {"lattice_angstrom": [[9.228, 5.328, 0.0], [-9.228, 5.328, 0.0], [0.0, 0.0, 46.565]], "sites_fractional": [["Si", 0.9947, 0.4992, 0.5886], ["Si", 0.1665, 0.8406, 0.5876], ["Si", 0.9963, 0.003, 0.5882], ["Si", 0.1624, 0.3351, 0.5877], ["Si", 0.3275, 0.6705, 0.5888], ["Si", 0.3317, 0.1698, 0.5866], ["Si", 0.4962, 0.5025, 0.5904], ["Si", 0.6671, 0.8418, 0.5882], ["Si", 0.4952, 0.0039, 0.5883], ["Si", 0.6657, 0.3381, 0.5887], ["Si", 0.836, 0.672, 0.5875], ["Si", 0.8339, 0.1698, 0.5886], ["C", 0.1608, 0.6685, 0.5755], ["C", 0.3322, 0.0036, 0.573], ["C", 0.1641, 0.1695, 0.5751], ["C", 0.3313, 0.5033, 0.5761], ["C", 0.497, 0.8361, 0.5758], ["C", 0.4994, 0.3387, 0.5756], ["C", 0.6646, 0.6699, 0.5767], ["C", 0.8326, 0.0045, 0.574], ["C", 0.6658, 0.1699, 0.5762], ["C", 0.8318, 0.5025, 0.5745], ["C", 0.9996, 0.8387, 0.5747], ["C", 0.9978, 0.3362, 0.5745], ["Si", 0.1653, 0.6668, 0.5346], ["Si", 0.3332, 0.0004, 0.5336], ["Si", 0.1658, 0.1668, 0.5343], ["Si", 0.3333, 0.5006, 0.5348], ["Si", 0.4994, 0.8339, 0.5347], ["Si", 0.5003, 0.3347, 0.5346], ["Si", 0.6659, 0.6669, 0.535], ["Si", 0.8333, 0.0009, 0.5341], ["Si", 0.6665, 0.1672, 0.5349], ["Si", 0.8333, 0.5002, 0.5342], ["Si", 0.0001, 0.8345, 0.5342], ["Si", 0.9994, 0.3337, 0.5342], ["C", 0.1667, 0.5, 0.521], ["C", 0.3333, 0.8333, 0.521], ["C", 0.1667, 1.0, 0.521], ["C", 0.3333, 0.3333, 0.521], ["C", 0.5, 0.6667, 0.521], ["C", 0.5, 0.1667, 0.521], ["C", 0.6667, 0.5, 0.521], ["C", 0.8333, 0.8333, 0.521], ["C", 0.6667, 1.0, 0.521], ["C", 0.8333, 0.3333, 0.521], ["C", 0.0, 0.6667, 0.521], ["C", 0.0, 0.1667, 0.521], ["Si", 0.1667, 0.5, 0.4804], ["Si", 0.3333, 0.8333, 0.4804], ["Si", 0.1667, 1.0, 0.4804], ["Si", 0.3333, 0.3333, 0.4804], ["Si", 0.5, 0.6667, 0.4804], ["Si", 0.5, 0.1667, 0.4804], ["Si", 0.6667, 0.5, 0.4804], ["Si", 0.8333, 0.8333, 0.4804], ["Si", 0.6667, 1.0, 0.4804], ["Si", 0.8333, 0.3333, 0.4804], ["Si", 0.0, 0.6667, 0.4804], ["Si", 0.0, 0.1667, 0.4804], ["C", 0.1667, 0.6667, 0.4668], ["C", 0.3333, 0.0, 0.4668], ["C", 0.1667, 0.1667, 0.4668], ["C", 0.3333, 0.5, 0.4668], ["C", 0.5, 0.8333, 0.4668], ["C", 0.5, 0.3333, 0.4668], ["C", 0.6667, 0.6667, 0.4668], ["C", 0.8333, 0.0, 0.4668], ["C", 0.6667, 0.1667, 0.4668], ["C", 0.8333, 0.5, 0.4668], ["C", 0.0, 0.8333, 0.4668], ["C", 0.0, 0.3333, 0.4668], ["Si", 0.1667, 0.6667, 0.4263], ["Si", 0.3333, 0.0, 0.4263], ["Si", 0.1667, 0.1667, 0.4263], ["Si", 0.3333, 0.5, 0.4263], ["Si", 0.5, 0.8333, 0.4263], ["Si", 0.5, 0.3333, 0.4263], ["Si", 0.6667, 0.6667, 0.4263], ["Si", 0.8333, 0.0, 0.4263], ["Si", 0.6667, 0.1667, 0.4263], ["Si", 0.8333, 0.5, 0.4263], ["Si", 0.0, 0.8333, 0.4263], ["Si", 0.0, 0.3333, 0.4263], ["C", 1.0, 0.5, 0.4129], ["C", 0.1667, 0.8333, 0.4129], ["C", 0.0, 0.0, 0.4129], ["C", 0.1667, 0.3333, 0.4129], ["C", 0.3333, 0.6667, 0.4129], ["C", 0.3333, 0.1667, 0.4129], ["C", 0.5, 0.5, 0.4129], ["C", 0.6667, 0.8333, 0.4129], ["C", 0.5, 1.0, 0.4129], ["C", 0.6667, 0.3333, 0.4129], ["C", 0.8333, 0.6667, 0.4129], ["C", 0.8333, 0.1667, 0.4129], ["Si", 1.0, 0.5, 0.3722], ["Si", 0.1667, 0.8333, 0.3722], ["Si", 0.0, 0.0, 0.3722], ["Si", 0.1667, 0.3333, 0.3722], ["Si", 0.3333, 0.6667, 0.3722], ["Si", 0.3333, 0.1667, 0.3722], ["Si", 0.5, 0.5, 0.3722], ["Si", 0.6667, 0.8333, 0.3722], ["Si", 0.5, 1.0, 0.3722], ["Si", 0.6667, 0.3333, 0.3722], ["Si", 0.8333, 0.6667, 0.3722], ["Si", 0.8333, 0.1667, 0.3722], ["C", 0.1667, 0.6667, 0.3587], ["C", 0.3333, 0.0, 0.3587], ["C", 0.1667, 0.1667, 0.3587], ["C", 0.3333, 0.5, 0.3587], ["C", 0.5, 0.8333, 0.3587], ["C", 0.5, 0.3333, 0.3587], ["C", 0.6667, 0.6667, 0.3587], ["C", 0.8333, 0.0, 0.3587], ["C", 0.6667, 0.1667, 0.3587], ["C", 0.8333, 0.5, 0.3587], ["C", 0.0, 0.8333, 0.3587], ["C", 0.0, 0.3333, 0.3587], ["H", 0.1667, 0.6667, 0.3357], ["H", 0.3333, 0.0, 0.3357], ["H", 0.1667, 0.1667, 0.3357], ["H", 0.3333, 0.5, 0.3357], ["H", 0.5, 0.8333, 0.3357], ["H", 0.5, 0.3333, 0.3357], ["H", 0.6667, 0.6667, 0.3357], ["H", 0.8333, 0.0, 0.3357], ["H", 0.6667, 0.1667, 0.3357], ["H", 0.8333, 0.5, 0.3357], ["H", 0.0, 0.8333, 0.3357], ["H", 0.0, 0.3333, 0.3357], ["Si", 0.0018, 0.5038, 0.0018], ["Si", 0.1685, 0.8364, 0.001], ["Si", 0.0024, 0.0003, 0.0008], ["Si", 0.1631, 0.3357, 0.0015], ["Si", 0.3346, 0.673, 0.9996], ["Si", 0.3347, 0.1702, 0.9996], ["Si", 0.4933, 0.4954, 0.9972], ["Si", 0.6717, 0.8439, 0.9977], ["Si", 0.4997, 0.0022, 0.0016], ["Si", 0.6686, 0.3349, 0.9983], ["Si", 0.8384, 0.6673, 0.9996], ["Si", 0.8368, 0.1738, 0.0009], ["C", 0.1685, 0.6704, 0.0141], ["C", 0.3332, 0.0038, 0.0141], ["C", 0.168, 0.1697, 0.0133], ["C", 0.3334, 0.5039, 0.0124], ["C", 0.5032, 0.8358, 0.0135], ["C", 0.5023, 0.336, 0.0126], ["C", 0.6659, 0.6683, 0.0097], ["C", 0.8367, 0.0048, 0.0131], ["C", 0.6672, 0.1688, 0.0131], ["C", 0.8326, 0.4999, 0.0135], ["C", 0.0017, 0.8341, 0.0143], ["C", 0.0001, 0.3371, 0.0157], ["Si", 0.1671, 0.6673, 0.0544], ["Si", 0.333, 0.0009, 0.0544], ["Si", 0.167, 0.1671, 0.0541], ["Si", 0.3338, 0.5011, 0.0536], ["Si", 0.5009, 0.8334, 0.054], ["Si", 0.5007, 0.3341, 0.0535], ["Si", 0.666, 0.6668, 0.0526], ["Si", 0.8336, 0.0006, 0.0539], ["Si", 0.6668, 0.1674, 0.054], ["Si", 0.8327, 0.4996, 0.054], ["Si", 0.0004, 0.8332, 0.0544], ["Si", 0.9999, 0.3338, 0.0551], ["C", 0.1667, 0.5, 0.0675], ["C", 0.3333, 0.8333, 0.0675], ["C", 0.1667, 1.0, 0.0675], ["C", 0.3333, 0.3333, 0.0675], ["C", 0.5, 0.6667, 0.0675], ["C", 0.5, 0.1667, 0.0675], ["C", 0.6667, 0.5, 0.0675], ["C", 0.8333, 0.8333, 0.0675], ["C", 0.6667, 1.0, 0.0675], ["C", 0.8333, 0.3333, 0.0675], ["C", 0.0, 0.6667, 0.0675], ["C", 0.0, 0.1667, 0.0675], ["Si", 0.1667, 0.5, 0.1081], ["Si", 0.3333, 0.8333, 0.1081], ["Si", 0.1667, 1.0, 0.1081], ["Si", 0.3333, 0.3333, 0.1081], ["Si", 0.5, 0.6667, 0.1081], ["Si", 0.5, 0.1667, 0.1081], ["Si", 0.6667, 0.5, 0.1081], ["Si", 0.8333, 0.8333, 0.1081], ["Si", 0.6667, 1.0, 0.1081], ["Si", 0.8333, 0.3333, 0.1081], ["Si", 0.0, 0.6667, 0.1081], ["Si", 0.0, 0.1667, 0.1081], ["C", 0.1667, 0.6667, 0.1217], ["C", 0.3333, 0.0, 0.1217], ["C", 0.1667, 0.1667, 0.1217], ["C", 0.3333, 0.5, 0.1217], ["C", 0.5, 0.8333, 0.1217], ["C", 0.5, 0.3333, 0.1217], ["C", 0.6667, 0.6667, 0.1217], ["C", 0.8333, 0.0, 0.1217], ["C", 0.6667, 0.1667, 0.1217], ["C", 0.8333, 0.5, 0.1217], ["C", 0.0, 0.8333, 0.1217], ["C", 0.0, 0.3333, 0.1217], ["Si", 0.1667, 0.6667, 0.1622], ["Si", 0.3333, 0.0, 0.1622], ["Si", 0.1667, 0.1667, 0.1622], ["Si", 0.3333, 0.5, 0.1622], ["Si", 0.5, 0.8333, 0.1622], ["Si", 0.5, 0.3333, 0.1622], ["Si", 0.6667, 0.6667, 0.1622], ["Si", 0.8333, 0.0, 0.1622], ["Si", 0.6667, 0.1667, 0.1622], ["Si", 0.8333, 0.5, 0.1622], ["Si", 0.0, 0.8333, 0.1622], ["Si", 0.0, 0.3333, 0.1622], ["C", 1.0, 0.5, 0.1756], ["C", 0.1667, 0.8333, 0.1756], ["C", 0.0, 0.0, 0.1756], ["C", 0.1667, 0.3333, 0.1756], ["C", 0.3333, 0.6667, 0.1756], ["C", 0.3333, 0.1667, 0.1756], ["C", 0.5, 0.5, 0.1756], ["C", 0.6667, 0.8333, 0.1756], ["C", 0.5, 1.0, 0.1756], ["C", 0.6667, 0.3333, 0.1756], ["C", 0.8333, 0.6667, 0.1756], ["C", 0.8333, 0.1667, 0.1756], ["Si", 1.0, 0.5, 0.2163], ["Si", 0.1667, 0.8333, 0.2163], ["Si", 0.0, 0.0, 0.2163], ["Si", 0.1667, 0.3333, 0.2163], ["Si", 0.3333, 0.6667, 0.2163], ["Si", 0.3333, 0.1667, 0.2163], ["Si", 0.5, 0.5, 0.2163], ["Si", 0.6667, 0.8333, 0.2163], ["Si", 0.5, 1.0, 0.2163], ["Si", 0.6667, 0.3333, 0.2163], ["Si", 0.8333, 0.6667, 0.2163], ["Si", 0.8333, 0.1667, 0.2163], ["C", 0.1667, 0.6667, 0.2298], ["C", 0.3333, 0.0, 0.2298], ["C", 0.1667, 0.1667, 0.2298], ["C", 0.3333, 0.5, 0.2298], ["C", 0.5, 0.8333, 0.2298], ["C", 0.5, 0.3333, 0.2298], ["C", 0.6667, 0.6667, 0.2298], ["C", 0.8333, 0.0, 0.2298], ["C", 0.6667, 0.1667, 0.2298], ["C", 0.8333, 0.5, 0.2298], ["C", 0.0, 0.8333, 0.2298], ["C", 0.0, 0.3333, 0.2298], ["H", 0.1667, 0.6667, 0.2528], ["H", 0.3333, 0.0, 0.2528], ["H", 0.1667, 0.1667, 0.2528], ["H", 0.3333, 0.5, 0.2528], ["H", 0.5, 0.8333, 0.2528], ["H", 0.5, 0.3333, 0.2528], ["H", 0.6667, 0.6667, 0.2528], ["H", 0.8333, 0.0, 0.2528], ["H", 0.6667, 0.1667, 0.2528], ["H", 0.8333, 0.5, 0.2528], ["H", 0.0, 0.8333, 0.2528], ["H", 0.0, 0.3333, 0.2528], ["Si", 0.3152, 0.6632, 0.6578], ["O", 0.9342, 0.1777, 0.6748], ["O", 0.0625, 0.272, 0.7246], ["O", 0.3682, 0.4482, 0.7411], ["Si", 0.6555, 0.3138, 0.9281], ["O", 0.1464, 0.9342, 0.7665], ["O", 0.3519, 0.7813, 0.7667], ["Si", 0.0016, 0.3494, 0.9538], ["Si", 0.3506, 0.9354, 0.6922], ["O", 0.8712, 0.4041, 0.7652], ["O", 0.004, 0.9803, 0.9662], ["O", 0.9088, 0.6681, 0.7723], ["O", 0.1445, 0.332, 0.6231], ["O", 0.1856, 0.8692, 0.6224], ["O", 0.0334, 0.408, 0.8128], ["O", 0.0857, 0.8919, 0.9126], ["Ti", 0.0375, 0.7843, 0.7442], ["O", 0.0203, 0.3556, 0.9196], ["O", 0.1111, 0.6706, 0.7332], ["O", 0.6857, 0.8806, 0.9632], ["O", 0.9025, 0.0643, 0.9227], ["O", 0.6841, 0.8709, 0.6229], ["O", 0.3302, 0.1576, 0.6214], ["O", 0.869, 0.5033, 0.6804], ["O", 0.6186, 0.6991, 0.7178], ["O", 0.4777, 0.9876, 0.9669], ["Si", 0.9576, 0.0643, 0.8465], ["O", 0.1871, 0.8391, 0.9651], ["Ti", 0.0632, 0.2162, 0.9078], ["O", 0.8435, 0.993, 0.722], ["O", 0.8473, 0.1462, 0.7812], ["O", 0.6716, 0.5573, 0.6663], ["O", 0.3366, 0.1794, 0.9645], ["Ti", 0.8369, 0.9957, 0.6454], ["Si", 0.2429, 0.6511, 0.7453], ["O", 0.7932, 0.8684, 0.6746], ["Si", 0.792, 0.497, 0.7706], ["O", 0.6108, 0.1504, 0.9184], ["Ti", 0.1945, 0.5084, 0.8346], ["O", 0.3664, 0.8811, 0.9186], ["O", 0.3082, 0.6738, 0.6231], ["Si", 0.7293, 0.0687, 0.8062], ["O", 0.8513, 0.1729, 0.624], ["Si", 0.9049, 0.1581, 0.7108], ["O", 0.8003, 0.4254, 0.9109], ["O", 0.035, 0.1969, 0.8699], ["O", 0.2847, 0.402, 0.8294], ["Si", 0.445, 0.5738, 0.7169], ["O", 0.9274, 0.9184, 0.8631], ["O", 0.789, 0.3979, 0.8497], ["Si", 0.6647, 0.3199, 0.8253], ["Si", 0.3279, 0.0156, 0.6351], ["Si", 0.2112, 0.2974, 0.7419], ["O", 0.9703, 0.6711, 0.8712], ["Si", 0.4119, 0.8279, 0.7993], ["O", 0.0962, 0.5043, 0.8672], ["Ti", 0.4089, 0.0511, 0.8435], ["O", 0.4561, 0.4611, 0.9626], ["O", 0.9738, 0.4764, 0.6248], ["O", 0.8551, 0.206, 0.966], ["O", 0.2658, 0.9362, 0.7203], ["O", 0.3478, 0.6524, 0.7187], ["Si", 0.5273, 0.9909, 0.9042], ["O", 0.4844, 0.4958, 0.6259], ["Si", 0.3855, 0.3144, 0.9416], ["Ti", 0.0282, 0.3507, 0.648], ["O", 0.5211, 0.1405, 0.7457], ["O", 0.5892, 0.9098, 0.7988], ["Ti", 0.2381, 0.2433, 0.8067], ["O", 0.5001, 0.0013, 0.8705], ["O", 0.5165, 0.3332, 0.9212], ["O", 0.471, 0.0094, 0.6231], ["O", 0.2996, 0.7863, 0.674], ["O", 0.8098, 0.0482, 0.8342], ["Ti", 0.7133, 0.4795, 0.7024], ["O", 0.8706, 0.6711, 0.9654], ["O", 0.164, 0.4986, 0.7612], ["O", 0.6125, 0.2896, 0.6977], ["O", 0.6744, 0.3339, 0.9634], ["O", 0.4314, 0.4679, 0.6891], ["O", 0.7898, 0.793, 0.9232], ["O", 0.3518, 0.1976, 0.7859], ["O", 0.6784, 0.3573, 0.624], ["Ti", 0.3218, 0.0847, 0.7527], ["O", 0.0776, 0.0955, 0.822], ["Ti", 0.9549, 0.8298, 0.9415], ["O", 0.7012, 0.4813, 0.7408], ["Si", 0.6112, 0.1576, 0.7169], ["O", 0.1749, 0.5033, 0.6662], ["O", 0.1381, 0.3355, 0.9668], ["Ti", 0.9193, 0.4868, 0.8777], ["O", 0.334, 0.7017, 0.9645], ["O", 0.9805, 0.0009, 0.6236], ["O", 0.1481, 0.2671, 0.7748], ["O", 0.0077, 0.4936, 0.9666], ["O", 0.7814, 0.1994, 0.7181], ["Si", 0.7848, 0.8306, 0.709], ["Si", 0.7479, 0.9171, 0.9299], ["O", 0.3265, 0.0349, 0.6687], ["Ti", 0.056, 0.8645, 0.8745], ["O", 0.2296, 0.9834, 0.8578], ["Si", 0.3375, 0.8487, 0.9523], ["O", 0.8935, 0.7712, 0.717], ["O", 0.6645, 0.1731, 0.8154], ["O", 0.3732, 0.9489, 0.8106], ["O", 0.3275, 0.6874, 0.8202], ["O", 0.8581, 0.6725, 0.6223], ["O", 0.4754, 0.6795, 0.6618], ["O", 0.6915, 0.4317, 0.7991], ["O", 0.2496, 0.2754, 0.9204], ["Si", 0.5158, 0.5503, 0.6593], ["O", 0.5022, 0.2504, 0.8392], ["Ti", 0.9929, 0.344, 0.7769], ["Ti", 0.811, 0.5149, 0.6441], ["O", 0.2511, 0.1784, 0.7309], ["O", 0.5249, 0.0093, 0.6979], ["O", 0.6246, 0.9149, 0.9097]]}, "structure_after_r2scan": {"lattice_angstrom": [[9.228, 5.328, 0.0], [-9.228, 5.328, 0.0], [0.0, 0.0, 46.565]], "sites_fractional": [["Si", 0.9964, 0.4934, 0.5888], ["Si", 0.1676, 0.8348, 0.5879], ["Si", 0.9978, 0.9973, 0.5881], ["Si", 0.1638, 0.3296, 0.5877], ["Si", 0.3295, 0.6641, 0.5891], ["Si", 0.3326, 0.1639, 0.5875], ["Si", 0.4978, 0.4959, 0.5901], ["Si", 0.6678, 0.836, 0.5887], ["Si", 0.4964, 0.9986, 0.5884], ["Si", 0.6666, 0.3322, 0.5886], ["Si", 0.8369, 0.6656, 0.5881], ["Si", 0.835, 0.1639, 0.5892], ["C", 0.163, 0.6638, 0.5759], ["C", 0.333, 0.999, 0.5733], ["C", 0.1658, 0.1646, 0.5752], ["C", 0.3328, 0.4982, 0.576], ["C", 0.4979, 0.8313, 0.576], ["C", 0.4996, 0.3323, 0.5755], ["C", 0.666, 0.6651, 0.5769], ["C", 0.8333, 0.9993, 0.5743], ["C", 0.6671, 0.1647, 0.5763], ["C", 0.8331, 0.4976, 0.5746], ["C", 0.0003, 0.8329, 0.5748], ["C", 0.9988, 0.3309, 0.5746], ["Si", 0.1656, 0.6659, 0.5348], ["Si", 0.3333, 0.9998, 0.5338], ["Si", 0.1662, 0.166, 0.5344], ["Si", 0.3334, 0.4997, 0.5349], ["Si", 0.4995, 0.833, 0.5349], ["Si", 0.5001, 0.3333, 0.5347], ["Si", 0.6663, 0.6662, 0.5352], ["Si", 0.8333, 0.0001, 0.5343], ["Si", 0.6669, 0.1662, 0.5349], ["Si", 0.8336, 0.4995, 0.5343], ["Si", 0.0001, 0.8334, 0.5344], ["Si", 0.9994, 0.3328, 0.5343], ["C", 0.1667, 0.5, 0.521], ["C", 0.3333, 0.8333, 0.521], ["C", 0.1667, 1.0, 0.521], ["C", 0.3333, 0.3333, 0.521], ["C", 0.5, 0.6667, 0.521], ["C", 0.5, 0.1667, 0.521], ["C", 0.6667, 0.5, 0.521], ["C", 0.8333, 0.8333, 0.521], ["C", 0.6667, 1.0, 0.521], ["C", 0.8333, 0.3333, 0.521], ["C", 0.0, 0.6667, 0.521], ["C", 0.0, 0.1667, 0.521], ["Si", 0.1667, 0.5, 0.4804], ["Si", 0.3333, 0.8333, 0.4804], ["Si", 0.1667, 1.0, 0.4804], ["Si", 0.3333, 0.3333, 0.4804], ["Si", 0.5, 0.6667, 0.4804], ["Si", 0.5, 0.1667, 0.4804], ["Si", 0.6667, 0.5, 0.4804], ["Si", 0.8333, 0.8333, 0.4804], ["Si", 0.6667, 1.0, 0.4804], ["Si", 0.8333, 0.3333, 0.4804], ["Si", 0.0, 0.6667, 0.4804], ["Si", 0.0, 0.1667, 0.4804], ["C", 0.1667, 0.6667, 0.4668], ["C", 0.3333, 0.0, 0.4668], ["C", 0.1667, 0.1667, 0.4668], ["C", 0.3333, 0.5, 0.4668], ["C", 0.5, 0.8333, 0.4668], ["C", 0.5, 0.3333, 0.4668], ["C", 0.6667, 0.6667, 0.4668], ["C", 0.8333, 0.0, 0.4668], ["C", 0.6667, 0.1667, 0.4668], ["C", 0.8333, 0.5, 0.4668], ["C", 0.0, 0.8333, 0.4668], ["C", 0.0, 0.3333, 0.4668], ["Si", 0.1667, 0.6667, 0.4263], ["Si", 0.3333, 0.0, 0.4263], ["Si", 0.1667, 0.1667, 0.4263], ["Si", 0.3333, 0.5, 0.4263], ["Si", 0.5, 0.8333, 0.4263], ["Si", 0.5, 0.3333, 0.4263], ["Si", 0.6667, 0.6667, 0.4263], ["Si", 0.8333, 0.0, 0.4263], ["Si", 0.6667, 0.1667, 0.4263], ["Si", 0.8333, 0.5, 0.4263], ["Si", 0.0, 0.8333, 0.4263], ["Si", 0.0, 0.3333, 0.4263], ["C", 1.0, 0.5, 0.4129], ["C", 0.1667, 0.8333, 0.4129], ["C", 0.0, 0.0, 0.4129], ["C", 0.1667, 0.3333, 0.4129], ["C", 0.3333, 0.6667, 0.4129], ["C", 0.3333, 0.1667, 0.4129], ["C", 0.5, 0.5, 0.4129], ["C", 0.6667, 0.8333, 0.4129], ["C", 0.5, 1.0, 0.4129], ["C", 0.6667, 0.3333, 0.4129], ["C", 0.8333, 0.6667, 0.4129], ["C", 0.8333, 0.1667, 0.4129], ["Si", 1.0, 0.5, 0.3722], ["Si", 0.1667, 0.8333, 0.3722], ["Si", 0.0, 0.0, 0.3722], ["Si", 0.1667, 0.3333, 0.3722], ["Si", 0.3333, 0.6667, 0.3722], ["Si", 0.3333, 0.1667, 0.3722], ["Si", 0.5, 0.5, 0.3722], ["Si", 0.6667, 0.8333, 0.3722], ["Si", 0.5, 1.0, 0.3722], ["Si", 0.6667, 0.3333, 0.3722], ["Si", 0.8333, 0.6667, 0.3722], ["Si", 0.8333, 0.1667, 0.3722], ["C", 0.1667, 0.6667, 0.3587], ["C", 0.3333, 0.0, 0.3587], ["C", 0.1667, 0.1667, 0.3587], ["C", 0.3333, 0.5, 0.3587], ["C", 0.5, 0.8333, 0.3587], ["C", 0.5, 0.3333, 0.3587], ["C", 0.6667, 0.6667, 0.3587], ["C", 0.8333, 0.0, 0.3587], ["C", 0.6667, 0.1667, 0.3587], ["C", 0.8333, 0.5, 0.3587], ["C", 0.0, 0.8333, 0.3587], ["C", 0.0, 0.3333, 0.3587], ["H", 0.1667, 0.6667, 0.3357], ["H", 0.3333, 0.0, 0.3357], ["H", 0.1667, 0.1667, 0.3357], ["H", 0.3333, 0.5, 0.3357], ["H", 0.5, 0.8333, 0.3357], ["H", 0.5, 0.3333, 0.3357], ["H", 0.6667, 0.6667, 0.3357], ["H", 0.8333, 0.0, 0.3357], ["H", 0.6667, 0.1667, 0.3357], ["H", 0.8333, 0.5, 0.3357], ["H", 0.0, 0.8333, 0.3357], ["H", 0.0, 0.3333, 0.3357], ["Si", 0.0005, 0.5017, 0.0017], ["Si", 0.1684, 0.8346, 0.0011], ["Si", 0.0028, 0.9989, 0.0003], ["Si", 0.1615, 0.3343, 0.0011], ["Si", 0.334, 0.6706, 1.0], ["Si", 0.3334, 0.1699, 0.9993], ["Si", 0.4926, 0.4948, 0.9973], ["Si", 0.6734, 0.8435, 0.9979], ["Si", 0.4987, 0.0003, 0.0015], ["Si", 0.6669, 0.3324, 0.9982], ["Si", 0.8366, 0.6657, 0.9995], ["Si", 0.8353, 0.1715, 0.0012], ["C", 0.1674, 0.6684, 0.0142], ["C", 0.3327, 0.0035, 0.0138], ["C", 0.1672, 0.1687, 0.013], ["C", 0.3322, 0.5019, 0.0124], ["C", 0.5035, 0.8348, 0.0134], ["C", 0.5015, 0.3349, 0.0125], ["C", 0.6651, 0.6673, 0.0097], ["C", 0.8377, 0.0041, 0.0132], ["C", 0.6658, 0.167, 0.0131], ["C", 0.8314, 0.4984, 0.0133], ["C", 0.001, 0.8325, 0.0141], ["C", 0.9992, 0.3356, 0.0157], ["Si", 0.1667, 0.6668, 0.0544], ["Si", 0.3329, 0.001, 0.0542], ["Si", 0.1666, 0.1668, 0.0538], ["Si", 0.3333, 0.5006, 0.0536], ["Si", 0.5011, 0.8332, 0.0539], ["Si", 0.5006, 0.3337, 0.0534], ["Si", 0.6657, 0.6665, 0.0526], ["Si", 0.8341, 0.0007, 0.0538], ["Si", 0.6664, 0.1669, 0.0539], ["Si", 0.8324, 0.4993, 0.0539], ["Si", 0.0003, 0.833, 0.0542], ["Si", 0.9998, 0.3335, 0.055], ["C", 0.1667, 0.5, 0.0675], ["C", 0.3333, 0.8333, 0.0675], ["C", 0.1667, 1.0, 0.0675], ["C", 0.3333, 0.3333, 0.0675], ["C", 0.5, 0.6667, 0.0675], ["C", 0.5, 0.1667, 0.0675], ["C", 0.6667, 0.5, 0.0675], ["C", 0.8333, 0.8333, 0.0675], ["C", 0.6667, 1.0, 0.0675], ["C", 0.8333, 0.3333, 0.0675], ["C", 0.0, 0.6667, 0.0675], ["C", 0.0, 0.1667, 0.0675], ["Si", 0.1667, 0.5, 0.1081], ["Si", 0.3333, 0.8333, 0.1081], ["Si", 0.1667, 1.0, 0.1081], ["Si", 0.3333, 0.3333, 0.1081], ["Si", 0.5, 0.6667, 0.1081], ["Si", 0.5, 0.1667, 0.1081], ["Si", 0.6667, 0.5, 0.1081], ["Si", 0.8333, 0.8333, 0.1081], ["Si", 0.6667, 1.0, 0.1081], ["Si", 0.8333, 0.3333, 0.1081], ["Si", 0.0, 0.6667, 0.1081], ["Si", 0.0, 0.1667, 0.1081], ["C", 0.1667, 0.6667, 0.1217], ["C", 0.3333, 0.0, 0.1217], ["C", 0.1667, 0.1667, 0.1217], ["C", 0.3333, 0.5, 0.1217], ["C", 0.5, 0.8333, 0.1217], ["C", 0.5, 0.3333, 0.1217], ["C", 0.6667, 0.6667, 0.1217], ["C", 0.8333, 0.0, 0.1217], ["C", 0.6667, 0.1667, 0.1217], ["C", 0.8333, 0.5, 0.1217], ["C", 0.0, 0.8333, 0.1217], ["C", 0.0, 0.3333, 0.1217], ["Si", 0.1667, 0.6667, 0.1622], ["Si", 0.3333, 0.0, 0.1622], ["Si", 0.1667, 0.1667, 0.1622], ["Si", 0.3333, 0.5, 0.1622], ["Si", 0.5, 0.8333, 0.1622], ["Si", 0.5, 0.3333, 0.1622], ["Si", 0.6667, 0.6667, 0.1622], ["Si", 0.8333, 0.0, 0.1622], ["Si", 0.6667, 0.1667, 0.1622], ["Si", 0.8333, 0.5, 0.1622], ["Si", 0.0, 0.8333, 0.1622], ["Si", 0.0, 0.3333, 0.1622], ["C", 1.0, 0.5, 0.1756], ["C", 0.1667, 0.8333, 0.1756], ["C", 0.0, 0.0, 0.1756], ["C", 0.1667, 0.3333, 0.1756], ["C", 0.3333, 0.6667, 0.1756], ["C", 0.3333, 0.1667, 0.1756], ["C", 0.5, 0.5, 0.1756], ["C", 0.6667, 0.8333, 0.1756], ["C", 0.5, 1.0, 0.1756], ["C", 0.6667, 0.3333, 0.1756], ["C", 0.8333, 0.6667, 0.1756], ["C", 0.8333, 0.1667, 0.1756], ["Si", 1.0, 0.5, 0.2163], ["Si", 0.1667, 0.8333, 0.2163], ["Si", 0.0, 0.0, 0.2163], ["Si", 0.1667, 0.3333, 0.2163], ["Si", 0.3333, 0.6667, 0.2163], ["Si", 0.3333, 0.1667, 0.2163], ["Si", 0.5, 0.5, 0.2163], ["Si", 0.6667, 0.8333, 0.2163], ["Si", 0.5, 1.0, 0.2163], ["Si", 0.6667, 0.3333, 0.2163], ["Si", 0.8333, 0.6667, 0.2163], ["Si", 0.8333, 0.1667, 0.2163], ["C", 0.1667, 0.6667, 0.2298], ["C", 0.3333, 0.0, 0.2298], ["C", 0.1667, 0.1667, 0.2298], ["C", 0.3333, 0.5, 0.2298], ["C", 0.5, 0.8333, 0.2298], ["C", 0.5, 0.3333, 0.2298], ["C", 0.6667, 0.6667, 0.2298], ["C", 0.8333, 0.0, 0.2298], ["C", 0.6667, 0.1667, 0.2298], ["C", 0.8333, 0.5, 0.2298], ["C", 0.0, 0.8333, 0.2298], ["C", 0.0, 0.3333, 0.2298], ["H", 0.1667, 0.6667, 0.2528], ["H", 0.3333, 0.0, 0.2528], ["H", 0.1667, 0.1667, 0.2528], ["H", 0.3333, 0.5, 0.2528], ["H", 0.5, 0.8333, 0.2528], ["H", 0.5, 0.3333, 0.2528], ["H", 0.6667, 0.6667, 0.2528], ["H", 0.8333, 0.0, 0.2528], ["H", 0.6667, 0.1667, 0.2528], ["H", 0.8333, 0.5, 0.2528], ["H", 0.0, 0.8333, 0.2528], ["H", 0.0, 0.3333, 0.2528], ["Si", 0.3191, 0.6388, 0.658], ["O", 0.9335, 0.1477, 0.675], ["O", 0.0658, 0.2145, 0.7251], ["O", 0.3983, 0.4169, 0.7413], ["Si", 0.647, 0.3049, 0.9281], ["O", 0.1502, 0.8951, 0.7667], ["O", 0.355, 0.6989, 0.7725], ["Si", 0.9957, 0.3431, 0.9535], ["Si", 0.3547, 0.9091, 0.6921], ["O", 0.9019, 0.3627, 0.7666], ["O", 0.0091, 0.978, 0.9655], ["O", 0.9311, 0.6264, 0.7738], ["O", 0.1461, 0.3206, 0.623], ["O", 0.1873, 0.86, 0.6228], ["O", 0.0627, 0.369, 0.8134], ["O", 0.0846, 0.8443, 0.9119], ["Ti", 0.0525, 0.744, 0.7448], ["O", 0.0058, 0.356, 0.9191], ["O", 0.1316, 0.6286, 0.7369], ["O", 0.6976, 0.8838, 0.9635], ["O", 0.9177, 0.0865, 0.9232], ["O", 0.6838, 0.8612, 0.6235], ["O", 0.3312, 0.1473, 0.6225], ["O", 0.8743, 0.4801, 0.6801], ["O", 0.6366, 0.6536, 0.7158], ["O", 0.4753, 0.9826, 0.9668], ["Si", 0.9605, 0.9816, 0.8479], ["O", 0.187, 0.8354, 0.9651], ["Ti", 0.0742, 0.2261, 0.9019], ["O", 0.8421, 0.9497, 0.7211], ["O", 0.8601, 0.0924, 0.7858], ["O", 0.6718, 0.5274, 0.6668], ["O", 0.3325, 0.1806, 0.964], ["Ti", 0.841, 0.9749, 0.646], ["Si", 0.2571, 0.5968, 0.7465], ["O", 0.8097, 0.8378, 0.673], ["Si", 0.8203, 0.4542, 0.7723], ["O", 0.5971, 0.1416, 0.9174], ["Ti", 0.2127, 0.4401, 0.8386], ["O", 0.3684, 0.8679, 0.9187], ["O", 0.3136, 0.6581, 0.6236], ["Si", 0.7378, 0.0078, 0.8104], ["O", 0.8543, 0.1632, 0.6246], ["Si", 0.9084, 0.1178, 0.7109], ["O", 0.794, 0.4122, 0.9106], ["O", 0.0447, 0.1027, 0.8727], ["O", 0.2927, 0.3301, 0.833], ["Si", 0.4602, 0.5374, 0.7163], ["O", 0.9348, 0.8268, 0.8596], ["O", 0.8169, 0.342, 0.8535], ["Si", 0.6931, 0.2731, 0.8285], ["Si", 0.3298, 0.0047, 0.6357], ["Si", 0.2244, 0.2822, 0.744], ["O", 0.0367, 0.6134, 0.8746], ["Si", 0.4211, 0.7617, 0.8042], ["O", 0.1011, 0.382, 0.8721], ["Ti", 0.4206, 0.0134, 0.8422], ["O", 0.4547, 0.4619, 0.9626], ["O", 0.9764, 0.4653, 0.6248], ["O", 0.8509, 0.2015, 0.9663], ["O", 0.2687, 0.8998, 0.7208], ["O", 0.3688, 0.6213, 0.7196], ["Si", 0.5298, 0.9796, 0.9049], ["O", 0.4883, 0.4798, 0.6254], ["Si", 0.3831, 0.317, 0.9415], ["Ti", 0.0253, 0.3305, 0.6479], ["O", 0.5274, 0.1058, 0.7459], ["O", 0.5988, 0.8512, 0.8018], ["Ti", 0.2367, 0.1739, 0.8084], ["O", 0.508, 0.9717, 0.8707], ["O", 0.5137, 0.333, 0.9211], ["O", 0.473, 0.0012, 0.6233], ["O", 0.3021, 0.7594, 0.6748], ["O", 0.8139, 0.9788, 0.838], ["Ti", 0.7251, 0.4526, 0.7039], ["O", 0.865, 0.6686, 0.965], ["O", 0.1793, 0.4249, 0.7549], ["O", 0.6247, 0.2624, 0.6984], ["O", 0.6689, 0.3259, 0.9631], ["O", 0.4265, 0.433, 0.6875], ["O", 0.8123, 0.8125, 0.9223], ["O", 0.3575, 0.1298, 0.7908], ["O", 0.6796, 0.3466, 0.6238], ["Ti", 0.3278, 0.049, 0.7528], ["O", 0.0704, 0.025, 0.8208], ["Ti", 0.964, 0.8247, 0.9415], ["O", 0.7299, 0.44, 0.7425], ["Si", 0.6189, 0.1268, 0.7171], ["O", 0.1753, 0.4808, 0.6663], ["O", 0.1348, 0.3341, 0.9663], ["Ti", 0.9344, 0.428, 0.8845], ["O", 0.3329, 0.6964, 0.9649], ["O", 0.9851, 0.9916, 0.6234], ["O", 0.1638, 0.2228, 0.7772], ["O", 0.0039, 0.4884, 0.9666], ["O", 0.7863, 0.1603, 0.7196], ["Si", 0.8004, 0.7936, 0.7072], ["Si", 0.7693, 0.934, 0.931], ["O", 0.3285, 0.0117, 0.6697], ["Ti", 0.0797, 0.8052, 0.8747], ["O", 0.2442, 0.9501, 0.8582], ["Si", 0.3364, 0.842, 0.9524], ["O", 0.9074, 0.7338, 0.7167], ["O", 0.678, 0.1175, 0.8189], ["O", 0.3781, 0.8812, 0.8137], ["O", 0.3488, 0.626, 0.8268], ["O", 0.8577, 0.6607, 0.623], ["O", 0.479, 0.6542, 0.6626], ["O", 0.7285, 0.3859, 0.8018], ["O", 0.2496, 0.2857, 0.9197], ["Si", 0.5179, 0.5238, 0.6591], ["O", 0.5302, 0.2152, 0.8407], ["Ti", 0.0039, 0.2829, 0.7795], ["Ti", 0.8153, 0.5005, 0.6439], ["O", 0.2685, 0.1568, 0.7348], ["O", 0.5292, 0.9821, 0.6973], ["O", 0.6383, 0.9199, 0.9117]]}, "definitions": "The barrier for holes is the channel's valence edge less the insulator's, and that for electrons is the insulator's conduction edge less the channel's. By our own rule, the glass's valence edge passes over one filled level for every 20 anions, which in oxides usually puts it 0.2 to 0.7 eV under the highest, and with nitrogen can put it further. Its conduction edge passes over up to as many empty levels that are spread over fewer than ten atoms.", "run_times": ["r²SCAN and HSE06 on the channel's crystal (8 atoms): 8 s on 16 vCPUs (Intel Xeon).", "melt, quench and vibrations of the glass with PET-MAD, 6 runs (111 atoms): 844 to 1,694 s each on 4 vCPUs (AMD EPYC, Intel Xeon).", "r²SCAN relaxation of the glass in the DFT code, 6 runs (111 atoms): 128 to 650 s each on 16 vCPUs (AMD EPYC).", "levels of the glass in the DFT code, once with HSE06 and twice with dielectric-dependent PBE0, 6 runs (111 atoms): 292 to 588 s each on 16 vCPUs (AMD EPYC, Intel Xeon).", "melt and quench of the insulator on the channel with PET-MAD, 10 runs (285 atoms): 704 to 1,877 s each on 16 vCPUs (AMD EPYC, Intel Xeon).", "r²SCAN relaxation of the stack in the DFT code, 10 runs (381 atoms): 208 to 591 s each on 16 vCPUs (AMD EPYC, Intel Xeon)."]}